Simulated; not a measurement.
{"formula": "SrCrTi(PO4)3", "space_group": "R3c", "property": "band gap", "method": {"name": "HSE06, without phonons or spin–orbit coupling", "program": "dft", "known_error": "In our tests on 44 magnetic insulators of 3d metals, HSE06 missed the measured gap, mostly an edge of absorption, by 0.7 eV on average, and was usually too wide."}, "notes": ["HSE06's band edges were sought on its k-mesh, at points where the ground state's bands lie at or near their edges, and where its own levels pointed to a narrower gap. So a place that symmetry doesn't fix is usually taken from those bands, and is only rough.", "Excitations within a partly filled d shell can absorb light far below this gap.", "Coordinates of k are in the reciprocal axes of the conventional cell.", "The remaining notes are on the crystal's structure and ground state.", "r²SCAN+U can choose the wrong magnetic order, or give one to a crystal that really has none."], "values": {"band_gap_eV": 3.91, "gap_type": "indirect", "valence_top_at": "near k = (0.33, 0.2, 0.93)", "conduction_bottom_at": "Γ", "least_direct_gap_eV": 3.95, "least_direct_gap_at": "zone-boundary point k = (0, 0.5, 1)", "sizes_of_the_largest_moments_within_atomic_spheres_μB": {"Cr": 2.43}}, "structure": {"cell": {"a": 8.474, "c": 22.562}, "sites": [["Sr", "6a", 0, 0, 0.0002], ["Cr", "6a", 0, 0, 0.1467], ["Ti", "6a", 0, 0, 0.3496], ["P", "18b", 0.0012, 0.2869, 0.2477], ["O", "18b", 0.0343, 0.1936, 0.9076], ["O", "18b", 0.0394, 0.2102, 0.1925], ["O", "18b", 0.1632, 0.464, 0.9707], ["O", "18b", 0.164, 0.4778, 0.2561]], "relaxed_in": "r²SCAN+U (U = 1 eV on Cr and 1.4 eV on Ti)", "starting_structure": "a guess, made by putting other elements into a known structure and scaling its cell"}, "ground_state": {"method": "r²SCAN+U", "program": "dft", "energy_above_hull_meV_per_atom": 2, "band_gap_eV": 2.59, "magnetic_order": "antiferromagnetic"}, "run_times": {"this_property": ["HSE06 single point with band energies (36 atoms, 16 k-points, bands at 4 k-points, spin-polarised): 2.1 min on 16 vCPUs (AMD EPYC)."]}}